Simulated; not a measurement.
{"material": "amorphous Al₀.₆Si₀.₄N₁.₁₃ on Si", "family": "amorphous insulators on silicon, germanium and other cubic channels", "design": {"channel": "Si", "host": "Al", "guest": "Si", "share": 0.4, "nitrogen": 1}, "what": "one periodic stack of amorphous Al₀.₆Si₀.₄N₁.₁₃ and Si(001), with two interfaces", "formula": "Al46N98Si119", "method": "A stack is periodic, with two abrupt interfaces on Si(001), and has no native oxide, interlayer, hydrogen or fixed charge. The insulator has just enough extra anions to take the electrons of the faces' cut bonds. The insulator was melted and quenched between the faces by the learned potential PET-MAD, with every mass set to 25 u, under restraints that keep the channel whole, its back bonds free of anions, the anions apart and the film unpolarised. Then r²SCAN relaxed it for up to about eight steps at one k-point, with the channel's inner planes held, and lined up the two sides by the potentials at their atoms. The insulator's edges are medians over 6 cells of the glass alone, which PET-MAD quenched and r²SCAN relaxed. They are from PBE0 with 1/ε∞ of exact exchange, in one snapshot of PET-MAD's zero-point and 300 K vibrations. The channel's edges are HSE06's at r²SCAN's lattice, with the valence edge raised as spin–orbit coupling raises r²SCAN's. The code is our DFT code, but for the channel's lattice and spin–orbit shift and the glass's ε∞, which are VASP's.", "check_against_measurements": {"summary": "This method failed its check, against internal photoemission from one group on 12 channels and photoemission from seven groups on silicon. Between channels, a change in the insulator's conduction edge over the channel's valence edge was 0.68 eV off (root mean square), where 0.5 was allowed and predicting no change gives 0.70. A change of insulator was 0.69 eV off for electrons, against 0.64, and 0.87 for holes, against 0.92. Without silica, both were about twice as far off as predicting no change. Against internal photoemission, the conduction edges of insulators other than silica lay 0.5 eV too low on silicon, on average, and 0.5 eV too high on germanium. Barriers for holes were 0.7 eV too high on average, and Al₂O₃'s and HfO₂'s on silicon 0.9 to 2.3 eV too high. Nine of the alloy channels weren't compared, SiGe among them. The channel's gap, which the barrier for electrons subtracts, is unchecked, as are the density, the permittivity and the bonds.", "properties": {}}, "caveats": ["The potential feels no long-range field, and it sets where the ions near the interface end up, and so the interface's dipole. Melting eight pairs again in r²SCAN moved their mean barriers by up to 0.7 eV, and the standard errors leave that out.", "A stack has a gap if r²SCAN gives it over 0.3 eV at its one k-point. The others are averaged in, and the mean is unsound if they are the majority.", "By our own rule, a cell is partly crystallised if its cations' strongest Bragg peak is over half a perfect crystal's. Glassy ones have 0.15 to 0.4 of it, and some lie between.", "The hybrid's gaps of these glasses can miss those of real films by about 2 eV either way. Silica's is 9.9 eV against a measured 8.9 (Afanas'ev and Stesmans, 2000)."], "why_null": "On silicon, melts by this potential put the conduction edges of Al₂O₃, AlN and ZrO₂ 0.9 to 1.7 eV below those from internal photoemission, so such melts' barriers are left null where the cations are mostly Al or mostly Zr.", "against_photoemission": "This very pair wasn't compared. In the check's AlN on Si, the insulator's conduction edge over the channel's valence edge is 1.70 eV below one group's measured value, and the barrier for holes is 0.53 eV below what follows from that group's gap of the insulator. This design may miss by another amount.", "this_stack": {"electron_barrier_ev": null, "hole_barrier_ev": null, "r2scan_gap_at_one_k_point_ev": 0.73}, "mean_of_all_stacks": {"electron_barrier_ev": null, "hole_barrier_ev": null, "percent_with_a_gap": 30.0}, "partly_crystallised": false, "strongest_bragg_peak_of_the_cations": 0.273, "mean_atom_of_the_channel_faces": {"bonds_to_insulator_anions": 2.0, "bonds_to_insulator_cations": 0.5, "bonds_along_the_face": 0.0, "share_with_under_four_bonds": 0.062}, "largest_force_left_ev_angstrom": 0.049, "quench_ps": 13.8, "structure_from_learned_potential": {"lattice_angstrom": [[10.88, 0.0, 0.0], [0.0, 10.88, 0.0], [0.0, 0.0, 32.696]], "sites_fractional": [["Si", 0.0113, 0.0216, 0.4184], ["Si", 0.2027, 0.2466, 0.4298], ["Si", 0.0367, 0.5265, 0.4135], ["Si", 0.243, 0.7502, 0.4166], ["Si", 0.5299, 0.0136, 0.4216], ["Si", 0.7406, 0.2336, 0.4145], ["Si", 0.5375, 0.5082, 0.4169], ["Si", 0.7218, 0.7349, 0.4236], ["Si", 0.1321, 0.3756, 0.3742], ["Si", 0.3707, 0.1329, 0.3855], ["Si", 0.1273, 0.8843, 0.3753], ["Si", 0.385, 0.6249, 0.3784], ["Si", 0.6357, 0.3761, 0.3714], ["Si", 0.8779, 0.1232, 0.3733], ["Si", 0.6278, 0.8753, 0.376], ["Si", 0.8759, 0.6339, 0.3796], ["Si", 0.0023, 0.2529, 0.3332], ["Si", 0.2564, 0.0099, 0.3359], ["Si", 0.9998, 0.7548, 0.3348], ["Si", 0.2581, 0.503, 0.3341], ["Si", 0.4961, 0.2483, 0.3359], ["Si", 0.7508, 0.998, 0.3329], ["Si", 0.5012, 0.7511, 0.3342], ["Si", 0.7594, 0.5074, 0.3333], ["Si", 0.125, 0.125, 0.2912], ["Si", 0.375, 0.375, 0.2912], ["Si", 0.125, 0.625, 0.2912], ["Si", 0.375, 0.875, 0.2912], ["Si", 0.625, 0.125, 0.2912], ["Si", 0.875, 0.375, 0.2912], ["Si", 0.625, 0.625, 0.2912], ["Si", 0.875, 0.875, 0.2912], ["Si", 0.0, 0.0, 0.2496], ["Si", 0.25, 0.25, 0.2496], ["Si", 0.0, 0.5, 0.2496], ["Si", 0.25, 0.75, 0.2496], ["Si", 0.5, 0.0, 0.2496], ["Si", 0.75, 0.25, 0.2496], ["Si", 0.5, 0.5, 0.2496], ["Si", 0.75, 0.75, 0.2496], ["Si", 0.125, 0.375, 0.208], ["Si", 0.375, 0.125, 0.208], ["Si", 0.125, 0.875, 0.208], ["Si", 0.375, 0.625, 0.208], ["Si", 0.625, 0.375, 0.208], ["Si", 0.875, 0.125, 0.208], ["Si", 0.625, 0.875, 0.208], ["Si", 0.875, 0.625, 0.208], ["Si", 0.0, 0.25, 0.1664], ["Si", 0.25, 0.0, 0.1664], ["Si", 0.0, 0.75, 0.1664], ["Si", 0.25, 0.5, 0.1664], ["Si", 0.5, 0.25, 0.1664], ["Si", 0.75, 0.0, 0.1664], ["Si", 0.5, 0.75, 0.1664], ["Si", 0.75, 0.5, 0.1664], ["Si", 0.125, 0.125, 0.1248], ["Si", 0.375, 0.375, 0.1248], ["Si", 0.125, 0.625, 0.1248], ["Si", 0.375, 0.875, 0.1248], ["Si", 0.625, 0.125, 0.1248], ["Si", 0.875, 0.375, 0.1248], ["Si", 0.625, 0.625, 0.1248], ["Si", 0.875, 0.875, 0.1248], ["Si", 0.0045, 0.9944, 0.0837], ["Si", 0.2569, 0.2497, 0.0807], ["Si", 0.9942, 0.4993, 0.0824], ["Si", 0.2468, 0.7538, 0.0845], ["Si", 0.5031, 0.9991, 0.0824], ["Si", 0.7548, 0.2481, 0.0821], ["Si", 0.4951, 0.5028, 0.0823], ["Si", 0.7493, 0.7542, 0.0834], ["Si", 0.1225, 0.3763, 0.0415], ["Si", 0.3933, 0.1265, 0.0375], ["Si", 0.1247, 0.8698, 0.0403], ["Si", 0.3644, 0.6331, 0.0419], ["Si", 0.6272, 0.3786, 0.0428], ["Si", 0.8857, 0.118, 0.042], ["Si", 0.6341, 0.8824, 0.04], ["Si", 0.8604, 0.6222, 0.0411], ["Si", 0.0232, 0.2266, 0.9997], ["Si", 0.2408, 0.0157, 0.0015], ["Si", 0.0081, 0.7204, 0.0019], ["Si", 0.2193, 0.5246, 0.9998], ["Si", 0.551, 0.2361, 0.9953], ["Si", 0.7513, 0.0221, 0.995], ["Si", 0.5097, 0.7448, 0.0026], ["Si", 0.7137, 0.523, 0.9958], ["Al", 0.9704, 0.4405, 0.7773], ["N", 0.2199, 0.0547, 0.5189], ["N", 0.3748, 0.9741, 0.6367], ["Al", 0.455, 0.123, 0.6356], ["N", 0.4328, 0.2394, 0.6766], ["N", 0.4104, 0.878, 0.8823], ["N", 0.702, 0.3512, 0.6438], ["N", 0.4873, 0.7232, 0.6004], ["N", 0.2907, 0.2251, 0.9177], ["N", 0.472, 0.5642, 0.9022], ["N", 0.2256, 0.5581, 0.6042], ["N", 0.7849, 0.2701, 0.4655], ["Al", 0.9579, 0.7191, 0.8444], ["Si", 0.774, 0.9446, 0.6431], ["N", 0.6882, 0.1647, 0.9805], ["N", 0.28, 0.3103, 0.7332], ["N", 0.9177, 0.1157, 0.531], ["N", 0.2817, 0.9861, 0.9497], ["Si", 0.4404, 0.2232, 0.8204], ["N", 0.9924, 0.2197, 0.6073], ["Al", 0.3846, 0.617, 0.6291], ["Al", 0.8012, 0.4905, 0.6363], ["N", 0.5124, 0.0751, 0.9214], ["N", 0.1391, 0.6359, 0.4295], ["N", 0.4783, 0.2099, 0.5143], ["Si", 0.9343, 0.2554, 0.5574], ["Al", 0.6866, 0.0631, 0.9132], ["N", 0.1468, 0.8873, 0.6999], ["N", 0.1773, 0.9398, 0.8482], ["Si", 0.1874, 0.6449, 0.5599], ["Al", 0.8018, 0.3088, 0.8534], ["Al", 0.2386, 0.7317, 0.7038], ["N", 0.6341, 0.1284, 0.4377], ["N", 0.9766, 0.5953, 0.8903], ["Al", 0.6211, 0.5372, 0.4894], ["Al", 0.6546, 0.8253, 0.7721], ["Si", 0.7369, 0.4532, 0.5537], ["N", 0.9875, 0.7194, 0.4961], ["Al", 0.4759, 0.4795, 0.9527], ["Al", 0.1816, 0.6556, 0.7956], ["N", 0.7939, 0.0523, 0.6033], ["Al", 0.6958, 0.7952, 0.8536], ["Si", 0.8969, 0.8428, 0.4907], ["N", 0.672, 0.9685, 0.8614], ["Si", 0.8479, 0.9729, 0.7263], ["Al", 0.3375, 0.9308, 0.4917], ["Al", 0.457, 0.6266, 0.7215], ["N", 0.9809, 0.4696, 0.6317], ["N", 0.2038, 0.3403, 0.646], ["N", 0.5475, 0.8173, 0.8157], ["N", 0.244, 0.8031, 0.468], ["N", 0.7638, 0.4621, 0.9509], ["N", 0.8179, 0.5243, 0.7625], ["Si", 0.2654, 0.8196, 0.8692], ["Si", 0.0331, 0.9816, 0.87], ["Si", 0.1276, 0.0309, 0.7234], ["N", 0.4335, 0.4579, 0.6271], ["Al", 0.5454, 0.3835, 0.6601], ["N", 0.8625, 0.8094, 0.7212], ["N", 0.1031, 0.9528, 0.6049], ["Al", 0.2728, 0.0653, 0.8197], ["N", 0.5298, 0.4196, 0.4601], ["N", 0.9799, 0.0303, 0.7471], ["N", 0.9369, 0.8582, 0.8804], ["N", 0.7895, 0.2036, 0.8057], ["N", 0.9381, 0.9796, 0.4665], ["Si", 0.056, 0.3378, 0.6307], ["N", 0.061, 0.0976, 0.9044], ["N", 0.1059, 0.613, 0.9775], ["N", 0.903, 0.8442, 0.6353], ["N", 0.4949, 0.295, 0.8651], ["Al", 0.7907, 0.0354, 0.826], ["Si", 0.1992, 0.2494, 0.7727], ["N", 0.4967, 0.9325, 0.4663], ["N", 0.2971, 0.6928, 0.8374], ["N", 0.6203, 0.6965, 0.7357], ["Al", 0.792, 0.1045, 0.4818], ["N", 0.1415, 0.1315, 0.9846], ["N", 0.7726, 0.582, 0.5851], ["N", 0.7592, 0.5878, 0.6792], ["Si", 0.2558, 0.3744, 0.922], ["N", 0.4395, 0.0643, 0.8269], ["Si", 0.6175, 0.8677, 0.4951], ["N", 0.3062, 0.4554, 0.9623], ["Al", 0.999, 0.7981, 0.6819], ["N", 0.7283, 0.7217, 0.9052], ["Al", 0.2488, 0.9529, 0.5665], ["N", 0.7936, 0.1993, 0.8989], ["Al", 0.7789, 0.2908, 0.9509], ["N", 0.3908, 0.713, 0.6762], ["Si", 0.5116, 0.9437, 0.8463], ["Si", 0.435, 0.7951, 0.5562], ["Al", 0.4865, 0.3271, 0.5593], ["N", 0.2299, 0.3166, 0.4773], ["N", 0.7781, 0.9568, 0.9473], ["N", 0.7252, 0.9892, 0.7646], ["N", 0.1747, 0.5673, 0.5145], ["N", 0.6235, 0.6241, 0.4394], ["N", 0.0433, 0.768, 0.7928], ["Al", 0.5497, 0.4622, 0.8597], ["Si", 0.6905, 0.5444, 0.723], ["N", 0.5167, 0.3149, 0.9503], ["Si", 0.4243, 0.943, 0.9306], ["N", 0.6871, 0.0071, 0.5215], ["Si", 0.817, 0.0065, 0.5536], ["Al", 0.8957, 0.6384, 0.5415], ["N", 0.5437, 0.5531, 0.812], ["N", 0.5783, 0.6067, 0.9802], ["Si", 0.8482, 0.8337, 0.9247], ["Al", 0.722, 0.7467, 0.6886], ["Al", 0.3019, 0.2232, 0.5186], ["Si", 0.0811, 0.5934, 0.6297], ["Al", 0.2128, 0.9745, 0.6525], ["Al", 0.6077, 0.637, 0.5709], ["N", 0.2729, 0.7763, 0.5571], ["N", 0.8448, 0.0388, 0.6789], ["N", 0.486, 0.8193, 0.9567], ["Al", 0.3042, 0.601, 0.8869], ["N", 0.1735, 0.1199, 0.6827], ["Al", 0.9613, 0.0686, 0.6308], ["Al", 0.4527, 0.3201, 0.7325], ["Si", 0.0527, 0.4691, 0.8634], ["N", 0.9715, 0.3344, 0.8689], ["N", 0.4219, 0.9499, 0.548], ["N", 0.1972, 0.4629, 0.8864], ["N", 0.5797, 0.4734, 0.5473], ["N", 0.646, 0.8694, 0.6584], ["Al", 0.5685, 0.2621, 0.4709], ["N", 0.9615, 0.038, 0.8271], ["N", 0.0457, 0.2929, 0.7717], ["Al", 0.8855, 0.3945, 0.4856], ["Al", 0.9522, 0.1631, 0.7861], ["N", 0.563, 0.7465, 0.5259], ["Al", 0.8954, 0.7067, 0.7667], ["Si", 0.2975, 0.4066, 0.6076], ["N", 0.9518, 0.2717, 0.9561], ["Si", 0.9903, 0.8372, 0.5914], ["N", 0.7865, 0.3083, 0.5635], ["N", 0.9582, 0.7666, 0.9542], ["N", 0.2017, 0.7314, 0.9076], ["Al", 0.5671, 0.695, 0.9275], ["Si", 0.4599, 0.2215, 0.9114], ["N", 0.0987, 0.1332, 0.4423], ["Al", 0.6605, 0.156, 0.7734], ["N", 0.5251, 0.2464, 0.7759], ["Si", 0.0695, 0.6767, 0.9288], ["Si", 0.1208, 0.42, 0.4955], ["Si", 0.2686, 0.2501, 0.6848], ["N", 0.0561, 0.5352, 0.8144], ["Si", 0.9569, 0.2215, 0.9065], ["Al", 0.7107, 0.2259, 0.6071], ["N", 0.3155, 0.3213, 0.5658], ["Al", 0.4368, 0.6809, 0.8044], ["N", 0.7505, 0.8142, 0.4706], ["N", 0.3132, 0.6658, 0.7549], ["N", 0.1013, 0.6648, 0.6747], ["N", 0.732, 0.4649, 0.859], ["Si", 0.1917, 0.1098, 0.9349], ["Al", 0.7131, 0.5585, 0.8103], ["Al", 0.4805, 0.838, 0.6456], ["N", 0.5441, 0.4662, 0.7147], ["N", 0.8877, 0.8648, 0.5484], ["N", 0.193, 0.0616, 0.77], ["N", 0.0386, 0.6832, 0.5833], ["N", 0.7933, 0.5206, 0.5091], ["Al", 0.0651, 0.9407, 0.7925], ["N", 0.5509, 0.1767, 0.5931], ["N", 0.0146, 0.4497, 0.4574], ["Al", 0.5357, 0.079, 0.5446], ["N", 0.0122, 0.3547, 0.5281], ["Al", 0.063, 0.0799, 0.4956], ["Al", 0.8039, 0.5509, 0.904], ["N", 0.7945, 0.7227, 0.8142], ["N", 0.2815, 0.2398, 0.8165], ["Si", 0.1337, 0.6863, 0.4794]]}, "structure_after_r2scan": {"lattice_angstrom": [[10.88, 0.0, 0.0], [0.0, 10.88, 0.0], [0.0, 0.0, 32.696]], "sites_fractional": [["Si", 0.003, 0.0158, 0.4162], ["Si", 0.1966, 0.2395, 0.4288], ["Si", 0.0326, 0.5218, 0.4112], ["Si", 0.2363, 0.7473, 0.4147], ["Si", 0.5243, 0.0079, 0.4197], ["Si", 0.7339, 0.2313, 0.4127], ["Si", 0.5278, 0.5045, 0.4133], ["Si", 0.7161, 0.7268, 0.4223], ["Si", 0.1293, 0.3711, 0.3733], ["Si", 0.3665, 0.1281, 0.3854], ["Si", 0.1214, 0.8811, 0.3742], ["Si", 0.3789, 0.6243, 0.3774], ["Si", 0.6318, 0.3745, 0.3699], ["Si", 0.8699, 0.1199, 0.372], ["Si", 0.6253, 0.8707, 0.3754], ["Si", 0.8717, 0.6298, 0.3793], ["Si", 0.999, 0.2493, 0.3326], ["Si", 0.252, 0.0066, 0.3352], ["Si", 0.9965, 0.7506, 0.334], ["Si", 0.2548, 0.5003, 0.3333], ["Si", 0.4938, 0.2451, 0.3351], ["Si", 0.7471, 0.9938, 0.3318], ["Si", 0.4985, 0.7484, 0.3333], ["Si", 0.7569, 0.5052, 0.3324], ["Si", 0.125, 0.125, 0.2912], ["Si", 0.375, 0.375, 0.2912], ["Si", 0.125, 0.625, 0.2912], ["Si", 0.375, 0.875, 0.2912], ["Si", 0.625, 0.125, 0.2912], ["Si", 0.875, 0.375, 0.2912], ["Si", 0.625, 0.625, 0.2912], ["Si", 0.875, 0.875, 0.2912], ["Si", 0.0, 0.0, 0.2496], ["Si", 0.25, 0.25, 0.2496], ["Si", 0.0, 0.5, 0.2496], ["Si", 0.25, 0.75, 0.2496], ["Si", 0.5, 0.0, 0.2496], ["Si", 0.75, 0.25, 0.2496], ["Si", 0.5, 0.5, 0.2496], ["Si", 0.75, 0.75, 0.2496], ["Si", 0.125, 0.375, 0.208], ["Si", 0.375, 0.125, 0.208], ["Si", 0.125, 0.875, 0.208], ["Si", 0.375, 0.625, 0.208], ["Si", 0.625, 0.375, 0.208], ["Si", 0.875, 0.125, 0.208], ["Si", 0.625, 0.875, 0.208], ["Si", 0.875, 0.625, 0.208], ["Si", 0.0, 0.25, 0.1664], ["Si", 0.25, 0.0, 0.1664], ["Si", 0.0, 0.75, 0.1664], ["Si", 0.25, 0.5, 0.1664], ["Si", 0.5, 0.25, 0.1664], ["Si", 0.75, 0.0, 0.1664], ["Si", 0.5, 0.75, 0.1664], ["Si", 0.75, 0.5, 0.1664], ["Si", 0.125, 0.125, 0.1248], ["Si", 0.375, 0.375, 0.1248], ["Si", 0.125, 0.625, 0.1248], ["Si", 0.375, 0.875, 0.1248], ["Si", 0.625, 0.125, 0.1248], ["Si", 0.875, 0.375, 0.1248], ["Si", 0.625, 0.625, 0.1248], ["Si", 0.875, 0.875, 0.1248], ["Si", 0.0032, 0.9952, 0.0835], ["Si", 0.2546, 0.2511, 0.0803], ["Si", 0.9938, 0.4993, 0.082], ["Si", 0.2461, 0.7537, 0.084], ["Si", 0.5015, 0.9997, 0.0823], ["Si", 0.7528, 0.2487, 0.0822], ["Si", 0.4949, 0.5026, 0.0817], ["Si", 0.7489, 0.754, 0.0831], ["Si", 0.1201, 0.3766, 0.0398], ["Si", 0.3894, 0.1255, 0.0368], ["Si", 0.1209, 0.8684, 0.0395], ["Si", 0.3627, 0.6322, 0.0408], ["Si", 0.6256, 0.3765, 0.0409], ["Si", 0.8826, 0.1186, 0.0417], ["Si", 0.63, 0.8802, 0.0398], ["Si", 0.8579, 0.6206, 0.0402], ["Si", 0.0186, 0.2262, 0.999], ["Si", 0.2352, 0.0148, 0.0013], ["Si", 0.0044, 0.7195, 0.001], ["Si", 0.2179, 0.525, 0.9986], ["Si", 0.5445, 0.2339, 0.9938], ["Si", 0.7484, 0.0178, 0.9961], ["Si", 0.5063, 0.7439, 0.0013], ["Si", 0.7115, 0.5221, 0.9943], ["Al", 0.9593, 0.4346, 0.7754], ["N", 0.2086, 0.0466, 0.518], ["N", 0.3617, 0.9703, 0.6347], ["Al", 0.443, 0.1194, 0.6332], ["N", 0.4196, 0.2347, 0.6747], ["N", 0.4003, 0.8765, 0.8806], ["N", 0.691, 0.3435, 0.6425], ["N", 0.4786, 0.7156, 0.5986], ["N", 0.284, 0.2253, 0.9166], ["N", 0.4676, 0.5639, 0.9006], ["N", 0.2155, 0.5511, 0.6025], ["N", 0.7972, 0.2598, 0.4604], ["Al", 0.9461, 0.7228, 0.8443], ["Si", 0.7684, 0.9362, 0.6394], ["N", 0.68, 0.1571, 0.976], ["N", 0.2664, 0.3032, 0.7319], ["N", 0.9114, 0.1141, 0.5284], ["N", 0.2745, 0.9841, 0.949], ["Si", 0.4301, 0.2213, 0.8187], ["N", 0.9864, 0.2162, 0.6045], ["Al", 0.3738, 0.6128, 0.6274], ["Al", 0.7887, 0.4844, 0.6343], ["N", 0.4997, 0.0734, 0.9197], ["N", 0.1328, 0.6333, 0.4273], ["N", 0.4611, 0.2001, 0.512], ["Si", 0.9253, 0.2527, 0.5551], ["Al", 0.6721, 0.0611, 0.9191], ["N", 0.1321, 0.883, 0.6983], ["N", 0.1684, 0.9357, 0.8458], ["Si", 0.1791, 0.6392, 0.5582], ["Al", 0.7939, 0.3121, 0.8518], ["Al", 0.2254, 0.7281, 0.7021], ["N", 0.625, 0.1274, 0.4365], ["N", 0.971, 0.5947, 0.8875], ["Al", 0.6131, 0.5192, 0.4855], ["Al", 0.6297, 0.8349, 0.766], ["Si", 0.7258, 0.443, 0.5507], ["N", 0.9793, 0.71, 0.4948], ["Al", 0.4726, 0.4786, 0.9517], ["Al", 0.1716, 0.6514, 0.7944], ["N", 0.7874, 0.0477, 0.6006], ["Al", 0.6914, 0.7996, 0.8509], ["Si", 0.8897, 0.8352, 0.4896], ["N", 0.6601, 0.9683, 0.8623], ["Si", 0.8328, 0.9677, 0.7229], ["Al", 0.3295, 0.9251, 0.49], ["Al", 0.4434, 0.6239, 0.7196], ["N", 0.9692, 0.4649, 0.6305], ["N", 0.193, 0.3358, 0.6448], ["N", 0.5395, 0.8188, 0.8135], ["N", 0.2365, 0.7984, 0.4664], ["N", 0.7595, 0.46, 0.9484], ["N", 0.8063, 0.5234, 0.7605], ["Si", 0.2572, 0.8165, 0.8675], ["Si", 0.0286, 0.9809, 0.8696], ["Si", 0.1102, 0.0259, 0.7221], ["N", 0.424, 0.4545, 0.6258], ["Al", 0.5346, 0.379, 0.659], ["N", 0.851, 0.8032, 0.7189], ["N", 0.0896, 0.9449, 0.604], ["Al", 0.2633, 0.0615, 0.8174], ["N", 0.5157, 0.4104, 0.4557], ["N", 0.9629, 0.0232, 0.7465], ["N", 0.9287, 0.8609, 0.8803], ["N", 0.7748, 0.199, 0.8061], ["N", 0.9312, 0.9705, 0.4644], ["Si", 0.0456, 0.3339, 0.6291], ["N", 0.0586, 0.0982, 0.9029], ["N", 0.1029, 0.6128, 0.9761], ["N", 0.8866, 0.8252, 0.6319], ["N", 0.4854, 0.2929, 0.8633], ["Al", 0.7898, 0.0687, 0.8456], ["Si", 0.1837, 0.2425, 0.7714], ["N", 0.4896, 0.927, 0.4648], ["N", 0.2893, 0.6894, 0.8359], ["N", 0.6059, 0.696, 0.7327], ["Al", 0.7826, 0.1011, 0.4788], ["N", 0.1358, 0.1303, 0.9837], ["N", 0.7632, 0.571, 0.5818], ["N", 0.7419, 0.5821, 0.6767], ["Si", 0.246, 0.3739, 0.9213], ["N", 0.4308, 0.0614, 0.8244], ["Si", 0.6105, 0.8611, 0.4933], ["N", 0.3025, 0.4584, 0.9595], ["Al", 0.9849, 0.7927, 0.6793], ["N", 0.7235, 0.7214, 0.903], ["Al", 0.2384, 0.9455, 0.5653], ["N", 0.7928, 0.1814, 0.8932], ["Al", 0.7742, 0.2909, 0.9528], ["N", 0.3776, 0.7107, 0.6741], ["Si", 0.5032, 0.9436, 0.8458], ["Si", 0.4267, 0.79, 0.5547], ["Al", 0.4756, 0.3179, 0.5563], ["N", 0.2187, 0.307, 0.4774], ["N", 0.7716, 0.9512, 0.948], ["N", 0.6979, 0.9873, 0.7524], ["N", 0.1697, 0.5625, 0.5128], ["N", 0.618, 0.6141, 0.4375], ["N", 0.0315, 0.765, 0.7924], ["Al", 0.5413, 0.4606, 0.8583], ["Si", 0.6767, 0.5419, 0.7216], ["N", 0.513, 0.3133, 0.9483], ["Si", 0.4151, 0.9393, 0.9295], ["N", 0.6797, 0.0029, 0.5193], ["Si", 0.8116, 0.0052, 0.5507], ["Al", 0.8915, 0.617, 0.5374], ["N", 0.5359, 0.5505, 0.8102], ["N", 0.5769, 0.6065, 0.9782], ["Si", 0.8405, 0.8305, 0.9244], ["Al", 0.711, 0.7426, 0.6857], ["Al", 0.2863, 0.212, 0.519], ["Si", 0.0705, 0.5878, 0.6276], ["Al", 0.1999, 0.9689, 0.6513], ["Al", 0.5988, 0.63, 0.5677], ["N", 0.2647, 0.7701, 0.5563], ["N", 0.8474, 0.0271, 0.6747], ["N", 0.482, 0.8176, 0.9547], ["Al", 0.2983, 0.5989, 0.8867], ["N", 0.1583, 0.1151, 0.6812], ["Al", 0.9566, 0.0668, 0.6285], ["Al", 0.4399, 0.3147, 0.7316], ["Si", 0.0474, 0.4679, 0.8609], ["N", 0.9616, 0.3352, 0.8677], ["N", 0.4117, 0.9443, 0.5465], ["N", 0.19, 0.4613, 0.8846], ["N", 0.5688, 0.4641, 0.5438], ["N", 0.6368, 0.8665, 0.655], ["Al", 0.5277, 0.2495, 0.4643], ["N", 0.9519, 0.0393, 0.8279], ["N", 0.0288, 0.2837, 0.7695], ["Al", 0.8814, 0.3871, 0.4819], ["Al", 0.9334, 0.1547, 0.7852], ["N", 0.5546, 0.7443, 0.525], ["Al", 0.8817, 0.7058, 0.766], ["Si", 0.2891, 0.4003, 0.6069], ["N", 0.9436, 0.2663, 0.9543], ["Si", 0.977, 0.8284, 0.589], ["N", 0.776, 0.3, 0.5619], ["N", 0.9505, 0.7606, 0.9529], ["N", 0.1933, 0.7295, 0.9056], ["Al", 0.5635, 0.6933, 0.9258], ["Si", 0.4505, 0.221, 0.9102], ["N", 0.0935, 0.1245, 0.4401], ["Al", 0.6471, 0.1407, 0.774], ["N", 0.5155, 0.2412, 0.7742], ["Si", 0.063, 0.6735, 0.9277], ["Si", 0.1137, 0.416, 0.4943], ["Si", 0.2556, 0.2446, 0.6835], ["N", 0.0549, 0.5238, 0.8109], ["Si", 0.9531, 0.2197, 0.9049], ["Al", 0.7002, 0.2188, 0.6053], ["N", 0.3062, 0.3112, 0.5659], ["Al", 0.4303, 0.6784, 0.8039], ["N", 0.7435, 0.8063, 0.4695], ["N", 0.3006, 0.6629, 0.7528], ["N", 0.0909, 0.6618, 0.672], ["N", 0.7231, 0.4643, 0.8577], ["Si", 0.1869, 0.1093, 0.9346], ["Al", 0.705, 0.5588, 0.8093], ["Al", 0.4702, 0.8338, 0.6433], ["N", 0.5306, 0.4626, 0.7133], ["N", 0.8841, 0.8654, 0.5456], ["N", 0.1778, 0.0588, 0.7684], ["N", 0.0297, 0.6753, 0.5809], ["N", 0.783, 0.507, 0.5057], ["Al", 0.0505, 0.9382, 0.7925], ["N", 0.5409, 0.1702, 0.5905], ["N", 0.0114, 0.4477, 0.4559], ["Al", 0.5266, 0.0715, 0.542], ["N", 0.0011, 0.3591, 0.5277], ["Al", 0.0536, 0.0719, 0.4932], ["Al", 0.7983, 0.551, 0.9021], ["N", 0.7894, 0.716, 0.8147], ["N", 0.2707, 0.2348, 0.8144], ["Si", 0.1267, 0.6807, 0.4774]]}, "definitions": "The barrier for holes is the channel's valence edge less the insulator's, and that for electrons is the insulator's conduction edge less the channel's. By our own rule, the glass's valence edge passes over one filled level for every 20 anions, which in oxides usually puts it 0.2 to 0.7 eV under the highest, and with nitrogen can put it further. Its conduction edge passes over up to as many empty levels that are spread over fewer than ten atoms.", "run_times": ["r²SCAN and HSE06 on the channel's crystal in our DFT code (8 atoms): 26 s on 16 vCPUs (Intel Xeon).", "melt, quench and vibrations of the glass with PET-MAD, 6 runs (143 atoms): 4,135 to 4,321 s each on 4 vCPUs (AMD EPYC).", "r²SCAN relaxation of the glass in our DFT code, 6 runs (143 atoms): 68 to 460 s each on 16 vCPUs (AMD EPYC).", "levels of the glass in our DFT code, once with HSE06 and twice with dielectric-dependent PBE0, 6 runs (143 atoms): 167 to 442 s each on 16 vCPUs (AMD EPYC, Intel Xeon).", "melt and quench of the insulator on the channel with PET-MAD, 10 runs (263 atoms): 543 to 1,493 s each on 16 vCPUs (AMD EPYC, Intel Xeon).", "r²SCAN relaxation of the stack in our DFT code, 10 runs (263 atoms): 95 to 494 s each on 16 vCPUs (AMD EPYC, Intel Xeon)."]}